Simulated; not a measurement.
{"step": "SiHOC(CF3)(CHC(CF3)(O))* → SiOC(CF3)(CHC(CF3)(O))* + H*", "face": "Rh(111)", "about": "Part of a network of reactions for the thermal atomic layer deposition of Rh on itself. The slab was cut from the crystal at rev-vdW-DF2's lattice (a = 3.811 Å), and is 6.6 Å thick, with its lowest 50% of atoms held. In rev-vdW-DF2's tests of this slab with Cl, CO and an adatom, a finer k-mesh than the energies' moved an energy of adsorption by up to 0.01 eV (0.6%), a wider cell (where the site was the same) by 0.04 eV (2.1%), and more held layers by 0.06 eV (3.0%), where the percentages are of those energies' mean size. The clean slab has no moment in rev-vdW-DF2, but r²SCAN+rVV10 has a magnetic state that is 3 meV an atom lower, which isn't used.", "method": "Plane-wave PAW DFT in our DFT code. rev-vdW-DF2 made the structures and vibrations, from starts that learned potentials proposed, and r²SCAN+rVV10, optB88-vdW and RPBE are single points on those structures. optB88-vdW is close kin to rev-vdW-DF2, so their agreement shows little, and RPBE has no dispersion, so it binds large fragments too weakly. A star marks what is adsorbed. Each fragment is alone in its cell on a clean face, where a film that grows is crowded and rough. Energies are electronic, with no zero-point energy unless they say so. The slab is Rh100, with its lowest 50 atoms held, in a cell of 1.57 nm² by 25 Å, with a dipole correction. Its k-mesh is 2×2 shifted for structures and 3×3 for energies, which are extrapolated from a Gaussian smearing of 0.2 eV. Each energy had a search for lower electronic states. rev-vdW-DF2's also tested for a magnet, and the other methods have spin only where it found one. Wavenumbers are with the slab held still, so by the reduced mass the stretch of a bond to one of its atoms is too low, by up to about half where that atom is much the lighter. Reactants and products are each at their lowest found, and apart, from runs that aren't among those timed here. Atoms count as bonded within 1.22 times the sum of their covalent radii plus 0.1 Å, and hollows of different stacking aren't told apart.", "search": "The learned potential PET-MAD began 18 scans and 40 guesses with the bonds half made, and refined the lowest, which it also tried at 24 other places. Another learned potential climbed from 32 copies of the lowest tops. DFT tried 3 of the lowest paths, and a lower one may exist. Moves between sites and conformers are taken to be faster than the step. One calculator jumped between all these structures, which is the likely cause of any warning on its trajectory's energy.", "known_errors": ["Against 15 barriers of small molecules on Ru, Rh, Ir and NiAl, derived from measurements (three are those of functionals that match molecular beams, one of them RPBE), the mean absolute error was 0.41 eV (46% of the mean size) in rev-vdW-DF2, 0.50 (55%) in r²SCAN+rVV10, 0.35 (39%) in optB88-vdW and 0.16 (18%) in RPBE. On average rev-vdW-DF2 put the 7 from the gas 0.56 eV (77%) too low, the 5 splittings on the surface 0.29 eV (31%) too low and the 3 recombinations 0.28 eV (22%) too high. In rev-vdW-DF2, 29 differences between them of over 0.2 eV (0.87 on average) were 58% off, and 86% had the right sign. So rev-vdW-DF2 missed our pass mark (0.2 eV and 25%, with differences under 50% off and 85% right in sign). RPBE met it. Trends between faces are barely tested. No measured case had a halogen, a precursor or a large ligand, or was on Mo or a silicide.", "A random 162 steps were searched again on PET-MAD alone, about three times as hard and from another seed. In rev-vdW-DF2 its top was over 0.1 eV lower (about 14% of a typical barrier) in 24, and that much higher in 11. Only 10 of the lower ones were converged saddles that lead to the products, and those were at most 0.5 eV lower.", "As a test of the program alone, VASP made r²SCAN+rVV10 single points on the same structures for 1099 steps of smaller fragments without spin. Its barriers differed from our DFT code's by a mean 0.004 eV (0.6% of their mean size), and by at most 0.03."], "outcome": "The top is a saddle that was converged on DFT's forces, with a negative curvature along its mode. DFT relaxations from its two sides gave the structures before and after it. Those could stop at 0.05 eV/Å, so either may be a shelf and no true minimum.", "top_above_the_reactants_eV": {"rev-vdW-DF2": 0.16, "r²SCAN+rVV10": 0.09, "optB88-vdW": 0.23, "RPBE": 0.13, "range": "0.14 eV, 92% of their mean size (0.14 eV without RPBE)"}, "reaction_energy_eV": {"rev-vdW-DF2": -0.2, "r²SCAN+rVV10": -0.25, "optB88-vdW": -0.12, "RPBE": -0.16, "range": "0.13 eV, 71% of their mean size (0.13 eV without RPBE)", "signs": "agree"}, "rates": {"about": "By transition-state theory, at kT/h over the highest in free energy of the top and the two sides, with no tunnelling, diffusion or count of equivalent paths. Where two fragments meet, a constant is per site, and is to be multiplied by both coverages. The adsorbate's atoms vibrate harmonically on a rigid slab, with imaginary modes and those under 50 cm⁻¹ raised to that, which understates the entropy of what is loosely bound.", "°C": [200, 300, 400], "forward": {"rev-vdW-DF2_zero_point_change_to_the_top_eV": -0.08, "rev-vdW-DF2_prefactor_over_the_top_at_300_°C_per_s": "8.1e+12", "log10_rate_constant_per_s": {"rev-vdW-DF2": [11.9, 12.2, 12.3], "r²SCAN+rVV10": [12.6, 12.7, 12.8], "optB88-vdW": [11.2, 11.6, 11.8], "RPBE": [12.2, 12.4, 12.5], "range": [1.4, 1.1, 1.0], "range_without_RPBE": [1.4, 1.1, 1.0]}}, "backward": {"rev-vdW-DF2_zero_point_change_to_the_top_eV": -0.03, "rev-vdW-DF2_prefactor_over_the_top_at_300_°C_per_s": "1.4e+13", "log10_rate_constant_per_s": {"rev-vdW-DF2": [9.5, 10.2, 10.7], "r²SCAN+rVV10": [9.7, 10.4, 10.8], "optB88-vdW": [9.6, 10.3, 10.8], "RPBE": [10.2, 10.8, 11.2], "range": [0.7, 0.6, 0.5], "range_without_RPBE": [0.2, 0.2, 0.1]}}}, "in_rev-vdW-DF2": {"apart": {"SiHOC(CF3)(CHC(CF3)(O))*": "O to 2 Rh; C to 1 Rh (×3); Si to 3 Rh", "H*": "H to 3 Rh", "SiOC(CF3)(CHC(CF3)(O))*": "O to 2 Rh; C to 1 Rh (×3); Si to 3 Rh"}, "along_the_path": {"before": {"eV_against_the_top_on_the_structures_mesh": -0.02, "parting_Si7–H8_Å": 1.74, "bonded": "O to 2 Rh; C to 1 Rh (×3); Si to 3 Rh; H to 1 Rh"}, "top": {"eV_against_the_top_on_the_structures_mesh": 0.0, "parting_Si7–H8_Å": 2.05, "bonded": "O to 2 Rh; C to 1 Rh (×3); Si to 3 Rh; H to 1 Rh"}, "after": {"eV_against_the_top_on_the_structures_mesh": -0.38, "parting_Si7–H8_Å": 3.38, "bonded": "O to 2 Rh; C to 1 Rh (×3); Si to 3 Rh; H to 3 Rh"}}, "at_the_top": {"bonds_to_the_slab_Å": {"O1–Rh(s)": [2.21, 2.27], "C2–Rh(s)": [2.08], "C3–Rh(s)": [2.23], "C5–Rh(s)": [2.17], "Si7–Rh(s)": [2.21, 2.29, 2.31], "H8–Rh(s)": [1.63]}, "own_bonds_Å": {"O1–C2": 1.37, "C2–C3": 1.48, "C3–C5": 1.44, "C5–O6": 1.42, "O6–Si7": 1.66, "C5–C9": 1.53, "C9–F10": 1.36, "C9–F11": 1.35, "C9–F12": 1.35, "C2–C13": 1.53, "C13–F14": 1.36, "C13–F15": 1.36, "C13–F16": 1.36}, "bader_charge_e": 0.22, "bader_charges_e": {"O1": -0.94, "C2": 0.52, "C3": -0.07, "C5": 0.42, "O6": -1.27, "Si7": 1.87, "C9": 1.76, "F10": -0.64, "F11": -0.61, "F12": -0.64, "C13": 1.74, "F14": -0.61, "F15": -0.64, "F16": -0.64}, "work_function_eV": {"clean": 5.42, "with_it": 5.58}, "d_band_centre_of_the_bonded_atoms_when_clean_eV": -1.77, "largest_move_of_a_slab_atom_Å": 0.39, "wavenumbers_cm-1": "372i 45 56 58 60 70 79 112 152 193 204 222 246 253 278 292 312 316 348 360 396 428 442 478 509 544 553 603 614 681 727 743 766 858 883 946 974 1063 1075 1082 1093 1152 1167 1200 1226 1386 1769 3050", "structure_Å": "O1 0.00 0.00 1.82; C2 -1.22 0.61 2.02; C3 -2.44 -0.21 2.21; H4 -3.30 0.38 2.55; C5 -2.50 -1.61 2.50; O6 -1.34 -2.31 2.92; Si7 -0.58 -2.94 1.58; H8 1.28 -3.76 1.84; C9 -3.67 -2.12 3.34; F10 -4.81 -1.43 3.10; F11 -3.39 -1.98 4.66; F12 -3.92 -3.43 3.12; C13 -1.11 1.76 3.03; F14 -0.87 1.26 4.27; F15 -0.10 2.62 2.75; F16 -2.26 2.48 3.10; Rh(s) -0.27 -1.25 0.03; Rh(s) 1.05 0.99 0.07; Rh(s) -1.69 1.05 0.04; Rh(s) -2.97 -1.38 0.39; Rh(s) -1.80 -3.80 -0.05; Rh(s) 1.08 -3.72 0.22"}}, "notes": ["Whatever has over nine atoms other than H is in a wider cell than the rest. Each energy is taken against its own cell's clean slab."], "run_times": ["a search for a fragment's poses with the learned potential PET-MAD (116 atoms): 1,521 s on 16 vCPUs (Intel Xeon).", "a search for a step's saddles with the learned potential PET-MAD (116 atoms): 1,467 s on 16 vCPUs (Intel Xeon).", "rev-vdW-DF2 search for a saddle and its ends in our DFT code, with the learned potential PET-MAD choosing the steps, 2 runs (116 atoms): 1,251 to 1,485 s each on 16 vCPUs (AMD EPYC, Intel Xeon).", "rev-vdW-DF2 relaxation of a slab in our DFT code (100 atoms): 59 s on 16 vCPUs (AMD EPYC).", "rev-vdW-DF2 single point on a slab in our DFT code, with a search for lower electronic states, 3 runs (100 to 116 atoms): 37 to 998 s each on 16 vCPUs (AMD EPYC).", "r²SCAN+rVV10 single point on a slab in our DFT code, with a search for lower electronic states, 2 runs (100 to 116 atoms): 352 to 758 s each on 16 vCPUs (AMD EPYC, Intel Xeon).", "optB88-vdW single point on a slab in our DFT code, with a search for lower electronic states, 2 runs (100 to 116 atoms): 75 to 358 s each on 16 vCPUs (AMD EPYC, Intel Xeon).", "RPBE single point on a slab in our DFT code, with a search for lower electronic states, 2 runs (100 to 116 atoms): 57 to 122 s each on 16 vCPUs (AMD EPYC, Intel Xeon).", "searches for saddles and their ends with a learned potential, and not DFT (116 atoms): 28 s on one shared H100.", "rev-vdW-DF2 force constants of an adsorbate by finite differences in our DFT code, 3 runs (116 atoms): 1,140 to 2,774 s each on 16 vCPUs (AMD EPYC, Intel Xeon)."]}